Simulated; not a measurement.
{"formula": "ScMn2", "space_group": "Cmcm", "property": "a structure, formation energy and energy above competing phases from up to four learned potentials", "method": {"name": "a look by learned potentials, starting from the crystal as relaxed in r²SCAN", "program": "UPET 0.3.1; MACE 0.3.16; ASE 3.30", "run_in": "the learned potential PET-OMATPES", "as_run": ["Learned potentials relaxed the crystal again, with its symmetry kept, so the structure and all values here come from their relaxations and not from DFT's. They give no moments and no gap. This is PET-OMATPES's structure."], "in_general": "Up to four learned potentials, and not DFT, relax the crystal, its elements and its likeliest competing phases: PET-MAD 1.6 and PET-OMATPES, which learned r²SCAN, and PET-OMat and MACE-MPA-0, which learned PBE. The first that suits it gives the values. None has dispersion or tells magnetic orders apart. For nine in ten dense, nonmagnetic crystals, volume was within 1% of r²SCAN's, and energy above competing phases within 25 meV per atom. ASE relaxes each structure, and our own scripts compare their energies. A gas is taken as a solid, with a fixed correction to r²SCAN's gas in the potentials that learned that functional.", "caveats": ["In our tests against r²SCAN, PET-OMATPES's formation energies were typically 0.05 eV too low for each Mn (with a scatter of 0.07)."]}, "notes": ["potential | learned from | space group | volume (Å³ per atom) | formation energy (eV per atom) | height above the lowest mixture (meV per atom) | height above the formula's lowest other listed structure (meV per atom)", "In our tests against r²SCAN, PET-OMATPES's formation energies were typically 0.05 eV too low for each Mn (with a scatter of 0.07).", "Fixed settings of the potentials' relaxations of a crystal and its competing phases, unless a run says otherwise: BFGS moves the atoms and the cell together, in steps of up to 0.15 Å, until the forces are under 0.003 eV/Å or ten energies in a row lie within 0.04 meV per atom. It stops after 300 steps, or fewer in a cell of over 20 atoms, and has then settled only if its energy moved by under 2 meV per atom in the last fifth of those steps."], "structure": {"cell": {"a": 5.269, "b": 8.969, "c": 8.498}, "sites": [["Sc", "8f", 0, 0.3296, 0.0634], ["Mn", "4a", 0, 0, 0], ["Mn", "4c", 0, 0.8122, 0.25], ["Mn", "8g", 0.2488, 0.5684, 0.25]], "relaxed_in": "r²SCAN", "starting_structure": "a calculated one from the Materials Project"}, "values": {"volume_in_a_learned_potential_at_its_own_relaxed_structure_in_Å³_per_atom": 16.77, "formation_energy_in_a_learned_potential_at_its_own_relaxed_structures_in_eV_per_atom": -0.182, "energy_above_competing_phases_in_a_learned_potential_at_its_own_relaxed_structures_in_meV_per_atom": -44}, "notes_on_the_results": {"notes": ["Learned potentials relaxed the crystal again, with its symmetry kept, so the structure and all values here come from their relaxations and not from DFT's. They give no moments and no gap. This is PET-OMATPES's structure.", "Relaxed ScMn₂: space group P6_3/mmc, 12 atoms in the primitive cell, 16.77 Å³ per atom, 5.11 g/cm³", "{\"group\": \"P6_3/mmc\", \"cell\": {\"a\": 5.251, \"c\": 8.425}, \"sites\": [[\"Sc\", \"4f\", \"1/3\", \"2/3\", 0.0659], [\"Mn\", \"2a\", 0, 0, 0], [\"Mn\", \"6h\", 0.829, 0.658, 0.25]]}", "The crystal began in space group Cmcm with 12 atoms in the primitive cell, and ended within 0.03 Å of this higher symmetry.", "Neighbours: Sc has 12 Mn (3 at 3.04, 6 at 3.05 and 3 at 3.08 Å) and 4 Sc (1 at 3.10 and 3 at 3.23 Å). Mn1 has 6 Mn at 2.62 Å and 6 Sc at 3.08 Å [icosahedron]. Mn2 has 6 Mn (2 at 2.56, 2 at 2.62 and 2 at 2.69 Å) and 6 Sc (2 at 3.04 and 4 at 3.05 Å) [icosahedron].", "PET-OMATPES | r²SCAN | P6_3/mmc | 16.77 | −0.182 | −44 | −15", "PET-OMat | PBE | P6_3/mmc | 14.04 | −0.129 | −80 | −7", "MACE-MPA-0 | PBE | P6_3/mmc | 14.13 | −0.142 | −95 | −5", "Each potential's energies are on its own scale. It relaxed the elements too, and the listed phases that were likeliest to compete: 6 compounds of other formulas and 2 other structures of this formula. In PET-OMATPES the energy above these competing phases is −44 meV per atom, which is the height above the mixture.", "PET-MAD is left out, since it learned from calculations without spin. Given the above, the following numbers count as no result, and can be far off. PET-MAD gave a volume of 13.62 Å³ per atom, a formation energy of −0.139 eV per atom, a height of −93 meV per atom above the lowest mixture and a height of −8 meV per atom above the formula's lowest other listed structure.", "In PET-OMATPES, the lowest mixture is 57% Sc₆Mn₂₃ (structure by analogy, space group Fm-3m) and 43% ScMn (structure by analogy, space group Pm-3m), by atoms. In PET-OMat, MACE-MPA-0 and PET-MAD, it is 84% Sc₆Mn₂₃ (structure by analogy, space group Fm-3m) and 16% elemental Sc (space group P6_3/mmc), by atoms. In each potential, the formula's lowest other listed structure is ScMn₂ (space group P6_3/mmc).", "Relaxing the crystal took 16 steps in PET-OMATPES (from PET-OMat's result), 25 steps in PET-OMat and 22 steps in MACE-MPA-0."]}, "run_times": {"this_calculation": ["The learned potentials MACE-MPA-0, PET-MAD, PET-OMat and PET-OMATPES, relaxation in each, 13 runs: from 22 s (6 atoms) to 66 s (32 atoms) on 4 vCPUs, summing to 7.3 min."]}}